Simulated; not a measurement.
{"formula": "RuAl6", "space_group": "Cmcm", "property": "core-level shift in X-ray photoemission", "of": {"line": "Al 2p", "reference": "aluminium, in space group 225"}, "method": {"name": "r²SCAN without spin–orbit coupling, with a core electron lifted to the Fermi level on one atom in a supercell of 56 atoms, and the valence electrons relaxed (ΔSCF). Our own script subtracts the reference crystal's result", "program": "VASP 6.6.1", "known_error": "In our tests on 43 lines of metals it missed the measured shifts by 0.3 eV on average, and Pd's and Pt's in intermetallics were about 0.6 too high."}, "notes": ["The sites of Al are numbered as the structure lists them, and a value without a site is the mean over its atoms.", "A positive shift is a higher binding energy than the reference's. The initial-state part is from the level's depth in the ground state, and the screening part is positive where the hole is screened less well than in the reference. Satellites, vibrations and surfaces are left out.", "The level's depth is from the crystal's own cell, and the screening part from two runs of the supercell with the same settings, with the hole and without. There the hole's atom is a species of its own, and the others may have softer PAW files.", "The reference was calculated at its measured structure."], "structure": {"cell": {"a": 7.463, "b": 6.514, "c": 8.934}, "sites": [["Ru", "4c", 0, 0.0353, 0.25], ["Al", "8e", 0.1805, 0, 0], ["Al", "8f", 0, 0.3577, 0.0988], ["Al", "8g", 0.1804, 0.7012, 0.25]], "relaxed_in": "r²SCAN", "starting_structure": "a calculated one from the Materials Project"}, "values": {"binding_energy_from_the_fermi_level_eV": 72.83, "binding_energy_shift_eV": 0.13, "initial_state_part_eV": -0.04, "screening_part_eV": 0.17, "binding_energy_from_the_fermi_level_by_site_eV": {"Al1": 72.72, "Al2": 72.73, "Al3": 73.05}, "binding_energy_shift_by_site_eV": {"Al1": 0.02, "Al2": 0.03, "Al3": 0.35}, "initial_state_part_by_site_eV": {"Al1": -0.19, "Al2": -0.06, "Al3": 0.13}, "screening_part_by_site_eV": {"Al1": 0.21, "Al2": 0.09, "Al3": 0.21}, "counted_from": "the Fermi level", "reference_counted_from": "the Fermi level"}, "ground_state": {"method": "r²SCAN", "program": "our DFT code", "energy_above_hull_meV_per_atom": 0, "magnetic_order": "none"}, "run_times": {"this_property": ["VASP, r²SCAN ground state with its core levels, 2 runs: 12 s (1 atom, 23×23×23 k-mesh) and 2.0 min (14 atoms, 400 k-points) on 16 vCPUs (AMD EPYC).", "VASP, r²SCAN ΔSCF core-level binding energy from a ground state and a core-hole run, 4 runs: from 77 s (27 atoms, 4×4×4 k-mesh) to 9.7 min (56 atoms, 32 k-points) on 16 vCPUs, summing to 27 min.", "Together these used 7.7 vCPU-hours.", "Its runs, timed or not, include those on its reference."]}}